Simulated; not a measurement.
{"what": "The least recoil energy that knocks HfF off a surface, as in sputtering and in the ion step of plasma atomic layer etching", "surface": "bare monoclinic HfO₂(-111), then modified (O replaced by 2 F: 7 in the cell, or 5.3 per nm²)", "kick": "It's given to the group HfF, led by its Hf, along the outward normal. All its atoms get the same velocity, whereas a real collision usually hits one. Of a recoil of the Hf alone, only 90% would be the motion of the group as a whole, so its threshold could be quite different.", "series": "Other records change the material, its ending, the modifier, its coverage, the kicked atoms or the angle.", "method": "Born–Oppenheimer molecular dynamics in plane-wave PAW DFT, with r²SCAN in VASP, a cutoff of 400 eV and no dipole correction. It has Γ alone, Gaussian smearing of 0.08 eV, whose free energy it follows, and the PAW files F, Hf_pv and O.", "search": "The kicked atoms are given one common velocity, and the rest start still, at 0 K. Velocity Verlet moves them on VASP's forces, with no thermostat and a time step that keeps each move under about 0.1 Å. As bonds stretch, the electrons are solved again from spin-polarised starts, and a lower state is taken. A trial near the threshold then goes back to about where that state became the lower. The energy that it still gains is added to the outward motion of the kicked atoms and their ligands. A trial ends once the leading atom has turned back, or has come clear, with whatever it carries, by 2.5 Å more than the covalent radii's sum and at least 4 Å, or by 0.8 Å less once it's over the whole slab and pulled by under 0.2 eV/Å. One that does neither in 1.6 ps or 700 steps, or that nears the slab's next image, counts as not leaving. One that is clear counts as leaving if it has energy to spare. That is its kinetic energy along the normal, less the binding that remains and the numerical drift of the total energy, of which a hot molecule, or one with atoms that weren't kicked, is charged only its rise's share. The binding comes from the slab and the fragment calculated apart, each neutral and as it stands. Kicks are tried until one that takes it off and one that doesn't lie within 6%. That assumes that a stronger kick never does less, which can fail where the atom runs into others or can take them with it. Where that seemed likely, a weaker kick was tried too.", "limits": "This is one site and one direction, and counts only the first flight. What leaves is taken to be neutral, and the electrons stay in their lowest state that was found. Their total spin is free to change, which a real flight may be too quick for, and would then cost more. There are no vibrations, which would spread the threshold, and no spin–orbit coupling, which would lower it for a heavy open-shell atom. It isn't the ion energy at which sputtering begins, since an ion passes on only part of its energy, and that has to be turned outwards.", "check_against_measurements": "Three thresholds in r²SCAN were checked against electron-beam damage. A threshold's largest part is the energy to free an atom, which was checked by 24 elements' cohesive energies, without zero-point or spin–orbit terms. In r²SCAN those are a mean of 0.36 eV (6%) off, and the differences between elements 0.51 eV (25%), of which 94% have the right sign. The three thresholds meet the marks that were set beforehand, and those differences miss theirs, of 20%. Neither check has a surface of this sort, so it's unchecked.", "slab": "Hf₃₆F₁₄O₆₅, over 131 Å². The slab was cut from the bulk crystal, with 3 trilayers, of which the lowest is held. Its back is bare and relaxed. The modified layer is the lowest, in r²SCAN+rVV10 in our DFT code, of those that learned potentials proposed after 14,226 trial structures. A plasma leaves a layer that is less ordered, and often thicker. Its lattice is r²SCAN+rVV10's, from our DFT code. Its free atoms were relaxed in r²SCAN in VASP, to a largest force of 0.04 eV/Å.", "threshold_in_r²SCAN": {"eV": 19.6, "between_eV": [19.46, 20.54], "found": "where the spare energy vanishes, by interpolation", "the_Hf_leaves_just_above_it_as": "HfF₃O"}, "doubts": ["Some of these results are doubtful; see the notes after them."], "the_kicked_atoms": {"about": "In r²SCAN, before the kick. Bonds are judged by distance, up to 1.25 times the covalent radii's sum, but none is counted between a compound's cations, and only one for an H on a non-metal. Bader's charges scatter by about 0.1 e between like atoms.", "kicked_mass_Da": 197.5, "depth_of_the_Hf_under_the_highest_atom_Å": 1.86, "bonds_to_the_rest_Å": {"Hf–O": [2.04, 2.12, 2.35], "Hf–F": [2.16, 2.16, 2.34, 2.45]}, "bonds_within_the_group_Å": {"Hf–F": [1.87]}, "Bader_charges_e": {"the_kicked_Hf": 2.74, "the_whole_group": 2.1, "mean_of_the_atoms_that_hold_it": {"F": -0.76, "O": -1.28}}, "the_slab's_gap_on_these_k_points_eV": 4.54}, "frozen_removal_energy": {"about": "The energy to take the kicked atoms far away with every atom frozen, theirs and the slab's, as single points on the r²SCAN structure. The slab and the free atoms are each neutral, and each the lowest that a few starting spins led to. The other methods start from r²SCAN's electronic states, and only rVV10 has long-range dispersion. Nothing relaxes, so it's more than a desorption energy.", "eV": {"r²SCAN": 20.7, "r²SCAN+rVV10": 21.06, "PBEsol": 20.13, "RPBE": 18.04, "HSE06": 20.82}, "the_methods": "agree that it costs energy", "spread_eV": 3.01, "spread_%_of_r²SCAN's": 14.6, "moments_in_r²SCAN_μB": {"free HfF": 1, "the slab that is left": 3.0}}, "trials_in_r²SCAN": [{"kick_eV": 19.46, "outcome": "HfF₃O comes clear, but would fall back", "after_fs": 259, "steps_calculated": 109, "highest_rise_of_the_group's_centre_Å": 5.47, "binding_that_remains_eV": 2.1, "spare_eV": -0.2, "gained_by_changes_of_spin_state_eV": 0.03, "drift_of_the_total_energy_%_of_the_kick": 4.0}, {"kick_eV": 20.54, "outcome": "HfF₃O leaves", "after_fs": 243, "steps_calculated": 106, "highest_rise_of_the_group's_centre_Å": 5.65, "binding_that_remains_eV": 1.33, "spare_eV": 1.65, "drift_of_the_total_energy_%_of_the_kick": 3.1}, {"kick_eV": 29.27, "outcome": "HfF₃O leaves", "after_fs": 147, "steps_calculated": 87, "highest_rise_of_the_group's_centre_Å": 5.17, "kinetic_energy_along_the_normal_eV": 11.7, "binding_that_remains_eV": 1.93, "spare_eV": 9.41, "gained_by_changes_of_spin_state_eV": 0.02, "drift_of_the_total_energy_%_of_the_kick": 1.8}], "the_slowest_flight_that_left": {"about": "In r²SCAN, after the kick of 20.54 eV. The rise, the kinetic energy and the pull are along the normal, for the centre of mass of the kicked atoms with any ligands that hung on them, less any that have broken away. Their moment is that within the PAW spheres, which hold only part of it.", "columns": ["fs", "rise_Å", "kinetic_energy_eV", "the_cell's_potential_energy_eV", "pull_back_eV_per_Å", "moment_μB"], "rows": [[13.13, 0.58, 19.39, 1.04, 3.7, 0.0], [23.66, 1.03, 17.32, 5.56, 0.0], [37.04, 1.55, 13.94, 4.62, 7.25, 0.0], [51.36, 2.04, 10.2, 6.89, 7.73, 0.0], [68.49, 2.53, 7.0, 8.14, 4.32, 0.0], [88.5, 3.02, 5.06, 9.56, 5.69, 0.0], [113.55, 3.51, 3.54, 10.37, 0.19, 0.0], [142.77, 4.04, 2.99, 11.3, 1.12, 0.0], [171.8, 4.54, 3.55, 12.03, -3.01, 0.0], [198.38, 5.01, 2.3, 12.35, 4.79, 0.0], [234.59, 5.54, 2.22, 13.34, 3.34, 0.0]], "hardest_pull_eV_per_Å": 7.8, "at_a_rise_of_Å": 1.96, "as_HfF₃O_comes_clear": {"angle_from_the_normal_deg": 23, "kinetic_energy_of_its_sideways_motion_eV": 0.61, "kinetic_energy_of_its_rotation_and_vibration_eV": 1.69, "kinetic_energy_of_the_slab_eV": 2.24, "largest_move_of_an_atom_of_the_slab_Å": 1.53}}, "tests_of_the_method": {"The frozen removal energy in r²SCAN on a shifted 2×2 mesh": {"eV": 20.7, "difference_eV": 0.0, "difference_%": 0.0}}, "structure": {"about": "In Å, with atoms counted from 0.", "cell": [[11.87, 0.0, 0.0], [-4.945, 11.033, 0.0], [0.0, 0.0, 24.2]], "symbols": ["O", "O", "O", "O", "O", "O", "O", "O", "O", "Hf", "Hf", "Hf", "O", "O", "O", "Hf", "Hf", "Hf", "Hf", "Hf", "Hf", "O", "O", "O", "Hf", "Hf", "Hf", "O", "O", "O", "O", "O", "O", "O", "O", "O", "O", "O", "O", "O", "O", "O", "O", "O", "O", "Hf", "Hf", "Hf", "O", "O", "O", "Hf", "Hf", "Hf", "Hf", "Hf", "Hf", "O", "O", "O", "Hf", "Hf", "Hf", "O", "O", "O", "O", "O", "O", "O", "O", "O", "O", "O", "O", "O", "O", "O", "O", "Hf", "Hf", "Hf", "O", "O", "Hf", "Hf", "Hf", "Hf", "Hf", "Hf", "O", "Hf", "Hf", "Hf", "O", "O", "O", "O", "O", "O", "O", "F", "F", "F", "F", "F", "F", "F", "F", "F", "F", "F", "F", "F", "F"], "positions": [[-3.286, 10.529, 2.0], [2.319, 6.852, 2.0], [7.924, 3.174, 2.0], [4.985, 4.093, 2.448], [10.59, 0.416, 2.448], [-0.62, 7.771, 2.448], [4.385, 0.5, 2.553], [5.045, 7.855, 2.553], [-1.22, 4.177, 2.553], [-1.768, 9.662, 2.904], [3.837, 5.984, 2.904], [9.442, 2.306, 2.904], [2.559, 4.306, 2.949], [8.164, 0.628, 2.949], [-3.046, 7.983, 2.949], [3.79, 2.556, 3.16], [4.451, 9.911, 3.16], [-1.815, 6.234, 3.16], [0.645, 3.773, 3.445], [6.25, 0.095, 3.445], [6.91, 7.45, 3.445], [1.771, 1.988, 3.136], [2.431, 9.343, 3.136], [8.036, 5.665, 3.136], [0.579, 0.316, 3.425], [1.239, 7.671, 3.425], [6.844, 3.994, 3.425], [5.826, 2.098, 3.943], [6.486, 9.454, 3.943], [0.221, 5.776, 3.943], [0.09, 9.564, 4.154], [5.695, 5.886, 4.154], [-0.571, 2.208, 4.154], [-2.697, 10.416, 4.492], [2.908, 6.738, 4.492], [8.513, 3.06, 4.492], [3.736, 2.924, 5.13], [4.388, 10.25, 5.13], [-1.881, 6.585, 5.126], [1.042, 3.847, 5.501], [6.646, 0.172, 5.505], [7.306, 7.523, 5.498], [0.24, 0.278, 5.755], [0.895, 7.63, 5.759], [6.497, 3.952, 5.721], [5.468, 2.025, 6.052], [6.131, 9.393, 6.056], [-0.124, 5.708, 6.047], [4.197, 0.429, 6.141], [4.888, 7.764, 6.199], [-1.403, 4.106, 6.147], [0.37, 9.626, 6.266], [5.97, 5.929, 6.204], [-0.289, 2.278, 6.266], [-2.676, 10.868, 6.455], [2.939, 7.191, 6.499], [8.537, 3.513, 6.447], [-1.564, 9.036, 6.541], [4.075, 5.361, 6.595], [9.652, 1.686, 6.534], [2.813, 3.763, 6.784], [8.411, 0.09, 6.775], [-2.794, 7.445, 6.77], [1.78, 1.848, 7.068], [2.429, 9.193, 7.065], [7.968, 5.527, 7.073], [1.638, 5.587, 7.27], [7.24, 1.926, 7.284], [-3.985, 9.257, 7.306], [4.476, 2.828, 7.624], [5.129, 10.2, 7.616], [-1.167, 6.483, 7.616], [0.459, 10.221, 8.254], [-0.162, 2.862, 8.262], [-2.375, 10.95, 8.528], [3.218, 7.278, 8.601], [8.882, 3.594, 8.517], [8.015, 0.024, 8.932], [-3.211, 7.349, 8.942], [1.461, 1.727, 9.157], [2.091, 9.083, 9.158], [7.798, 5.376, 9.18], [0.827, 7.492, 9.384], [6.503, 3.802, 9.396], [1.953, 5.738, 9.381], [7.57, 2.032, 9.369], [-3.66, 9.385, 9.396], [4.517, 3.177, 9.765], [5.145, 10.498, 9.737], [-1.11, 6.829, 9.735], [0.083, 5.09, 9.867], [-0.682, 10.909, 9.789], [4.852, 7.286, 10.287], [-1.31, 3.527, 9.8], [3.217, 1.615, 10.194], [3.796, 9.027, 10.273], [-2.369, 5.25, 10.23], [2.474, 3.734, 8.965], [6.324, 8.761, 9.896], [5.702, 1.421, 9.873], [0.229, 0.116, 9.44], [6.043, 6.496, 8.297], [0.839, 9.863, 10.74], [0.24, 2.508, 10.745], [8.701, 2.792, 10.928], [2.789, 6.474, 11.043], [5.081, 11.19, 11.518], [4.312, 5.297, 9.637], [9.872, 1.525, 9.351], [-1.263, 7.47, 11.528], [-1.39, 8.887, 9.361], [6.677, 6.19, 10.658], [-2.515, 10.168, 10.942], [4.52, 3.632, 11.618], [4.969, 7.366, 12.149]], "held_atoms": [0, 1, 2, 3, 4, 5, 6, 7, 8, 9, 10, 11, 12, 13, 14, 15, 16, 17, 18, 19, 20, 21, 22, 23, 24, 25, 26, 27, 28, 29, 30, 31, 32, 33, 34, 35], "kicked_atoms": [92, 114], "direction_of_the_kick": [0, 0, 1], "moves_of_over_0.2_Å_by_the_end_of_the_trial_at_20.54_eV": {"O 49": [0.04, -0.04, 0.2], "Hf 61": [0.24, -0.13, 0.08], "O 65": [0.13, -0.15, -0.04], "O 67": [0.09, -0.26, 0.32], "O 73": [-0.11, -0.3, 0.03], "O 75": [-0.27, -0.01, 0.1], "O 76": [0.02, -0.19, 0.07], "O 77": [0.32, -1.1, 1.01], "Hf 80": [-0.25, -0.05, 0.09], "O 82": [-0.08, -0.14, 0.55], "O 83": [0.03, 0.01, 0.25], "Hf 85": [-0.06, -0.04, 0.23], "Hf 86": [0.05, -0.12, 0.18], "Hf 88": [0.3, -0.08, 0.7], "Hf 89": [-0.09, -0.1, 0.17], "O 90": [-0.12, -0.19, -0.2], "Hf 91": [-0.1, 0.12, 0.15], "Hf 92": [-0.54, 0.97, 5.89], "O 94": [-0.04, 0.16, 0.14], "O 95": [0.42, -1.96, 4.39], "O 96": [-0.06, -0.18, 0.11], "O 97": [-0.13, -0.09, -0.17], "O 98": [0.47, 0.13, 0.75], "F 101": [0.02, -0.45, 0.11], "F 102": [-0.2, 0.03, 0.14], "F 104": [0.22, -0.13, 0.18], "F 105": [-0.12, 1.47, 6.03], "F 106": [0.71, -0.58, 0.78], "F 107": [-0.91, -0.26, 0.78], "F 108": [-0.27, -0.35, 0.22], "F 109": [-0.44, -0.11, 0.1], "F 111": [-0.74, 1.32, 6.15], "F 113": [0.43, -0.24, 0.14], "F 114": [-0.98, 2.8, 3.36]}}, "notes_on_the_results": {"doubts": ["At 20.54 eV, HfF₃O came clear with no moment, though it has an odd number of electrons when neutral. So it's probably an ion there, and the binding that remains, 1.33 eV (6% of the kick), includes the cost of making it neutral. As an ion, it may leave after a weaker kick."]}, "run_times": ["r²SCAN relaxation in VASP (115 atoms): 627 s on 32 vCPUs (AMD EPYC).", "single point in VASP (r²SCAN), 7 runs (110 to 115 atoms): 115 to 2,207 s each on 32 vCPUs (AMD EPYC, Intel Xeon).", "single points of a free atom or molecule in VASP, in several spin states (r²SCAN), 4 runs (2 to 5 atoms): 144 to 452 s each on 16 vCPUs (AMD EPYC, Intel Xeon).", "a leg of a r²SCAN trajectory in VASP, 9 runs (115 atoms): 1,407 to 5,360 s each on 32 vCPUs (AMD EPYC, Intel Xeon).", "single points in VASP (r²SCAN, r²SCAN+rVV10, PBEsol, RPBE), 2 runs (113 to 115 atoms): 152 to 693 s each on 32 vCPUs (Intel Xeon).", "single points of a free atom or molecule in VASP, in several spin states (r²SCAN, r²SCAN+rVV10, PBEsol, RPBE) (2 atoms): 186 s on 16 vCPUs (Intel Xeon).", "r²SCAN single point in VASP, with Bader's charges by critic2 (115 atoms): 154 s on 32 vCPUs (AMD EPYC).", "single points in VASP (r²SCAN, HSE06), 2 runs (113 to 115 atoms): 905 to 4,412 s each on 32 vCPUs (AMD EPYC, Intel Xeon).", "single points of a free atom or molecule in VASP, in several spin states (r²SCAN, HSE06) (2 atoms): 232 s on 16 vCPUs (AMD EPYC)."]}